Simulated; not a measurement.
{"formula": "Pd2AuBi", "space_group": "Fm-3m", "property": "optical response and colour of a metal", "method": {"name": "r²SCAN", "program": "dft", "known_error": "In our tests on 21 metals, its reflectance near 633 nm missed the measured one by 4 percentage points in the median, but by 19 to 28 in copper, TiN and AuAl₂, and in an earlier test by 38 in VN."}, "notes": ["The spectrum is that of independent particles, without local fields or spin–orbit coupling. The free electrons' damping isn't calculated, but taken as 0.1 eV. The transitions between bands are smeared by 0.1 eV, and their lifetimes, which would smooth peaks and dips, are left out.", "A reflectance is a flat surface's at normal incidence, and the colour is that of its mirror reflection in daylight. They and ε are means over polarisations. The film is free-standing and has that mean ε, and the sunlight is AM1.5G. The sphere is far smaller than the wavelength, and a value for a range is a mean over photon energy. The dip is the lowest clear local minimum from 390 to 750 nm, and its place is only rough.", "r²SCAN puts the filled d bands of Au too high, so any transitions from them begin too low, in a true metal by some tenths of an eV.", "The lowest plasmon is taken as the first energy at which ε₁ rises through zero with an ε₂ under 2, or under 5 if that zero is sharp. The strongest peak of energy loss can lie far higher. Over 8 eV ε₁ often grazes zero, so the plasmon can be many eV wide, and another zero could have counted. Its energy hasn't been tested against measurement."], "structure": {"cell": {"a": 6.631}, "sites": [["Pd", "8c", 0.25, 0.25, 0.25], ["Au", "4a", 0, 0, 0], ["Bi", "4b", 0.5, 0.5, 0.5]], "relaxed_in": "r²SCAN", "starting_structure": "a calculated one from the Materials Project"}, "values": {"unscreened_plasma_energy_of_free_electrons_eV": 6.17, "lowest_plasmon_eV": 11.24, "interband_onset_eV": null, "reflectance_percent": {"450 nm": 52, "550 nm": 55, "633 nm": 54, "650 nm": 53}, "permittivity_at_633_nm": {"ε1": 1.3, "ε2": 21}, "dip_in_reflectance": {"wavelength_nm": 740, "reflectance_percent": 48}, "interband_ε2": {"0.5 eV": 33, "0.75 eV": 25, "1 eV": 22, "1.25 eV": 19, "1.5 eV": 14, "2 eV": 21, "3 eV": 15, "5 eV": 6.1}, "colour_CIELAB": {"L*": 79, "a*": 0, "b*": 3, "C*": 3}, "sunlight_absorbed_by_an_opaque_piece_percent": 39, "daylight_through_a_10_nm_film_percent": 23, "absorption_of_a_small_sphere_in_water_um2_per_um3": {"400 to 700 nm": 15, "700 to 1350 nm": 7.0}, "mean_interband_ε2_from_800_to_2500_nm": 23}, "ground_state": {"method": "r²SCAN", "program": "dft", "energy_above_hull_meV_per_atom": 25, "magnetic_order": "none"}, "notes_on_the_results": {"notes": ["The mean ε₁ first rises through zero at 1.64 eV, but with an ε₂ of 14 that is too damped to count as a plasmon. The lowest zero that is sharp, or has little loss, is the plasmon at 11.24 eV.", "Up to 8 eV, the mean ε₂ of the transitions between bands has local peaks of 35 at 0.6 eV, 21 at 2.0 eV and 13 at 4.4 eV. It is already over 1 at 0.3 eV, the lowest energy that is looked at, so no onset is given. A clear window, in which it stays under 1 just above the plasmon, is looked for only where the plasmon lies under 5 eV.", "Between 0.5 and 5 eV, a small sphere of it in water absorbs with its most prominent peak at 3.99 eV, where its cross-section for each volume is 40 μm² per μm³ and ε is −0.15 + 9.4i. By 5 eV that cross-section has risen further, to 87. The sphere's plasmon needs ε₁ near −3.5 and a small ε₂."]}, "run_times": {"this_property": ["r²SCAN single point with independent-particle optics (4 atoms, 9×9×9 k-mesh, 68 bands, k·p interpolation between the k-points): 26 s on 4 vCPUs (AMD EPYC)."]}}